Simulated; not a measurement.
{"formula": "CuZnCoF6", "space_group": "C2/c", "property": "lattice thermal conductivity", "of": {"temperature_K": 300}, "method": {"name": "the phonons' Boltzmann equation with three-phonon, four-phonon and isotope scattering but none by spins, and wave-like tunnelling between branches, on forces from r²SCAN+U", "program": "The DFT code, phono3py 4.13 and FourPhonon 1.3, with our own scripts for the force constants", "known_error": "In our test of r²SCAN near 300 K on 44 crystals that are bonded in three dimensions, it lay typically 13% above single crystals' measured values and 50% above polycrystals', and one in ten was off by a factor of 2. None of those was a metal or a magnet, or held hydrogen."}, "notes": ["The crystal is taken as perfectly ordered, and any mixing of its elements on one kind of site, as in a solid solution, would usually lower the conductivity, and greatly if their masses differ widely.", "The conductivity is a mean over directions, for the perfect lattice as it is at 0 K, whether or not that survives to this temperature.", "The force constants were fitted to the forces in 40 randomly displaced supercells, with Born charges found by perturbation theory with PBEsol+U, on the crystal as relaxed in that, with a U of 3.32 eV on Co and 7 eV on Cu.", "The forces are those of the antiferromagnetic state that was calculated, at 0 K. Heat that the spins carry is left out, and so is their scattering of phonons. That scattering would lower the lattice's part, above all where the spins are disordered. In our test at 300 K, MnF₂, MnO and MnTe, and NiO and Fe₂O₃ with a U, came out at 0.7 to 1.4 times their measured conductivities, but Cr₂O₃ at 3.4 times.", "The strongest bonds set the cubic forces' share, which says little of a loosely held atom.", "The carriers' medians are weighted by the heat that each mode carries, and that of the free path needn't be the product of the other two. These medians follow whichever modes still carry the heat, so more scattering can raise them.", "Branches are counted from the lowest at each wavevector.", "The phonons' mesh has 350 wavevectors, and a listed mode's share of the heat is that of all its equivalent wavevectors together. The modes nearest Γ also stand for the longer waves that the mesh misses, so their shares, and those of the lowest frequencies, depend on the mesh.", "Tunnelling between branches is in the conductivity, and is left out of the shares of the heat and of the medians.", "An element's sites are numbered in the order in which the structure lists them.", "The heat capacity and the diffusivity too are the vibrations' alone.", "Wavevectors q are in the reciprocal axes of the conventional cell.", "The remaining notes are on the crystal's structure and ground state.", "r²SCAN+U can choose the wrong magnetic order, or give one to a crystal that really has none."], "caution": "The crystal's structure or ground state is in some doubt; see the notes after the results.", "structure": {"cell": {"a": 5.088, "b": 9.118, "c": 8.843, "beta": 91.4}, "sites": [["Cu", "4a", 0, 0, 0], ["Zn", "4e", 0, 0.3217, 0.25], ["Co", "4e", 0, 0.653, 0.25], ["F", "8f", 0.1622, 0.1492, 0.3767], ["F", "8f", 0.1791, 0.4908, 0.3724], ["F", "8f", 0.1809, 0.1849, 0.8648]], "relaxed_in": "r²SCAN+U (U = 2.3 eV on Co)", "starting_structure": "a calculated one from the Alexandria database"}, "values": {"conductivity_W_per_m_K": 3.3, "conductivity_by_axis_W_per_m_K": {"a": 4.1, "b": 3.1, "c": 2.7}, "isotopically_pure_conductivity_W_per_m_K": 3.3, "conductivity_in_100_nm_grains_W_per_m_K": 2.8, "conductivity_by_axis_within_one_100_nm_grain_W_per_m_K": {"a": 3.5, "b": 2.6, "c": 2.3}, "frequency_below_which_heat_is_carried_in_100_nm_grains_cm-1": {"50%": 71, "90%": 204}, "percent_of_heat_by_the_lowest_three_branches_in_100_nm_grains": 59, "lattice_thermal_diffusivity_mm2_per_s": 1.1, "isochoric_heat_capacity_MJ_per_m3_K": 3.13, "heat_carriers": {"median_free_path_nm": 13, "median_speed_km_per_s": 2.4, "median_lifetime_ps": 4.8, "percent_of_heat_capacity_that_carries_half_the_heat": 1.2}, "frequency_below_which_heat_is_carried_cm-1": {"50%": 63, "90%": 185}, "percent_of_heat_by_frequency_cm-1": {"0 to 50": 37, "50 to 100": 35, "100 to 150": 14, "150 to 200": 6, "200 to 250": 3, "250 to 300": 2, "over 300": 4}, "percent_of_heat_by_branch": {"1": 29, "2": 19, "3": 17, "4": 3, "5": 1, "6": 3, "7 to 54": 27}, "modes_that_carry_the_most_heat": [{"branch": 1, "at": "q = (0, 1/5, 1/5)", "equivalent_wavevectors": 4, "frequency_cm-1": 22, "speed_km_per_s": 2.1, "lifetime_ps": 48, "percent_of_heat": 2.7}, {"branch": 3, "at": "q = (0, 0, 1/5)", "equivalent_wavevectors": 2, "frequency_cm-1": 33, "speed_km_per_s": 4.3, "lifetime_ps": 17, "percent_of_heat": 2.3}, {"branch": 3, "at": "q = (1/7, 0, 0)", "equivalent_wavevectors": 2, "frequency_cm-1": 52, "speed_km_per_s": 5.4, "lifetime_ps": 7.9, "percent_of_heat": 2.2}, {"branch": 3, "at": "q = (0, 1/5, 0)", "equivalent_wavevectors": 2, "frequency_cm-1": 37, "speed_km_per_s": 5.0, "lifetime_ps": 11, "percent_of_heat": 1.9}, {"branch": 3, "at": "q = (1/7, 1/5, 0)", "equivalent_wavevectors": 4, "frequency_cm-1": 64, "speed_km_per_s": 5.1, "lifetime_ps": 4.8, "percent_of_heat": 1.8}, {"branch": 1, "at": "q = (0, 0, 1/5)", "equivalent_wavevectors": 2, "frequency_cm-1": 22, "speed_km_per_s": 3.1, "lifetime_ps": 26, "percent_of_heat": 1.8}, {"branch": 1, "at": "q = (1/7, 1/5, 0)", "equivalent_wavevectors": 4, "frequency_cm-1": 30, "speed_km_per_s": 2.6, "lifetime_ps": 17, "percent_of_heat": 1.6}, {"branch": 1, "at": "q = (0, 1/5, 0)", "equivalent_wavevectors": 2, "frequency_cm-1": 20, "speed_km_per_s": 2.7, "lifetime_ps": 32, "percent_of_heat": 1.6}], "heat_capacity_weighted_anharmonic_linewidth_percent_of_frequency": 3.6, "cubic_forces_at_classical_thermal_displacements_percent_of_harmonic": 21, "four_phonon_percent_of_heat_carrying_phonons_scattering": 7, "tunnelling_percent_of_conductivity": 19}, "ground_state": {"method": "r²SCAN+U", "program": "dft", "energy_above_hull_meV_per_atom": 49, "magnetic_order": "antiferromagnetic", "kind_of_order_is_decided_in_this_method": false}, "notes_on_the_results": {"notes": ["The conductivity would be 7% higher without four-phonon scattering, and unchanged in the relaxation-time approximation.", "Our own correction for the longest sound waves, which phono3py's mesh samples poorly, gives 11% of the conductivity.", "The grains' walls are taken to scatter every phonon. The conductivity in grains includes 0.63 W/(m K) of tunnelling, which was calculated again with the walls' scattering added to the modes' widths. The values by axis within one grain include tunnelling.", "Tunnelling isn't calculated again for the mean values without four-phonon scattering and with one isotope of each element, but is held at 0.63 W/(m K).", "By the fitted force constants, the lowest optical mode at Γ is 81 cm⁻¹, moving the atoms mostly along c, with 51% of its kinetic energy on Zn, 36% on Co and 13% on F; and the lowest mode of the waves that double the cell, at q = (0, 0, 1/2), is 51 cm⁻¹, with 39% of its kinetic energy on F (14% on F1 and 13% on F2), 25% on Zn, 20% on Co and 16% on Cu. A mode can be low because its atoms are heavy, so these shares needn't show which atom is held most loosely.", "A separate calculation of its harmonic spectrum, by frozen waves, found no imaginary mode at its own wavevectors.", "The remaining notes are on the crystal's structure and ground state.", "The crystal's relaxation began in space group P-31c with 18 atoms in the primitive cell, and didn't keep that symmetry.", "The magnetic order is undecided, since the lowest states are too close to rank with confidence.", "The crystal has moments on Cu, which has no U, and in our tests on such compounds the gap in r²SCAN+U was typically a third of HSE06's."]}, "run_times": {"this_property": ["Drawing of randomly displaced supercells: 2 s on 4 vCPUs (AMD EPYC).", "r²SCAN+U single point, 44 runs (spin-polarised): from 71 s (144 atoms, 4 k-points) to 7.3 min (180 atoms, 9 k-points) on 16 vCPUs (AMD EPYC), summing to 1.8 h.", "PBEsol+U single point, 2 runs (36 atoms, 24 k-points, spin-polarised): 27 to 32 s each on 4 vCPUs (AMD EPYC).", "PBEsol+U single point (36 atoms, 90 k-points, spin-polarised): 34 s on 16 vCPUs (AMD EPYC).", "PBEsol+U search for the lowest filling of the orbitals (36 atoms, 12 k-points, spin-polarised, light settings): 59 s on 16 vCPUs (AMD EPYC).", "PBEsol+U relaxation (36 atoms, 24 k-points, spin-polarised, 5 steps): 20 s on 16 vCPUs (AMD EPYC).", "PBEsol+U single point with band energies, 2 runs (36 atoms, 90 k-points, spin-polarised): 23 s (bands at 5 k-points) and 75 s (bands at 47 k-points) on 16 vCPUs (AMD EPYC).", "PBEsol+U DFPT permittivity and Born charges with their ground state (36 atoms, 45 k-points, further k-points of its own for the field's response, spin-polarised): 6.5 min on 16 vCPUs (AMD EPYC).", "phono3py and FourPhonon, phonon Boltzmann transport with three-phonon scattering and randomly sampled four-phonon processes, after a fit of force constants to given forces (18 atoms, 350 three-phonon q-points): 9.6 min on 16 vCPUs (AMD EPYC).", "Together these used 34 vCPU-hours."]}}